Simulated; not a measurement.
{"formula": "CoPt9Zn2", "space_group": "P4/mmm", "property": "magnetic ground state among collinear orders", "method": {"name": "r²SCAN", "program": "dft", "known_error": "On metals of V to Ni other than oxides and halides in our tests, it told rightly whether a magnet has a net moment or is an antiferromagnet in 82 of 96, made strong magnets' net moments 14% too large on average, and gave moments to 13 of 22 that have no magnetic order. Its competing phases and elements may have used any of our builds. Put on one zero, their energies agreed within 0.13 meV per atom in nine of ten, but about one magnetic run in fifty ended in another state."}, "notes": ["The moments are spins alone, and a site's is that within a sphere whose radius is about 0.4 of its atom's shortest bond.", "The values with spin–orbit coupling rest on a further run, with no atom moved and the spins started along c. All the others leave it out.", "Plain r²SCAN's moments in the antiferromagnetic metals that we tested were about right where the measured ones are large, but 1 to 2 μB too high where those are about 2 μB or less. Plain r²SCAN also gives moments, small or large, to many metals that have no magnetic order."], "caution": "Some of these results are doubtful; see the notes after them.", "values": {"magnetic_order": "antiferromagnetic", "kind_of_order_is_decided_in_this_method": true, "net_moment_μB_per_formula_unit": 0.0, "site_moments_μB": {"Co": [2.33, -2.33]}, "with_spin_orbit": {"sizes_of_spin_moments_μB": {"Co": 2.31}}, "without_it_on_the_same_k_points": {"sizes_of_spin_moments_μB": {"Co": 2.33}}, "list_of_orders": [{"order": "the ground state's order (spins opposed in all of the Co–Co pairs at 3.88 Å and all at 11.67 Å)", "energy_meV_per_magnetic_atom": -33}, {"order": "spins opposed in all of the Co–Co pairs at 3.88 Å and none at 11.67 Å", "energy_meV_per_magnetic_atom": -12.4}, {"order": "parallel spins", "energy_meV_per_magnetic_atom": 0}, {"order": "spins opposed in none of the Co–Co pairs at 3.88 Å and all at 11.67 Å", "energy_meV_per_magnetic_atom": 2.9}]}, "structure": {"cell": {"a": 3.883, "c": 11.658}, "sites": [["Co", "1a", 0, 0, 0], ["Pt", "1c", 0.5, 0.5, 0], ["Pt", "2e", 0, 0.5, 0.5], ["Pt", "2h", 0.5, 0.5, 0.332], ["Pt", "4i", 0, 0.5, 0.1643], ["Zn", "2g", 0, 0, 0.3339]], "relaxed_in": "r²SCAN", "starting_structure": "a calculated one from the Alexandria database"}, "ground_state": {"method": "r²SCAN", "program": "dft", "energy_above_hull_meV_per_atom": 0}, "notes_on_the_results": {"notes": ["By their coarse meshes of k-points, the list's energies can be several meV off.", "Spins are opposed in all of the Co–Co pairs at 3.88 Å and in none at 5.49 Å. The spins form alternating (111) layers, 2.7 Å apart.", "This is the lowest state found from seven collinear starts. The list's distances and energies, per Co, are from rougher runs with fewer k-points, on the structure relaxed from parallel spins. With the two compared states relaxed and with the full k-points, this state lies 42 meV per Co below parallel spins. The list leaves out further states, from +7.9 up."]}}